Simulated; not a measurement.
{"formula": "In2TeO6", "space_group": "Pnnm", "property": "elastic stiffness", "method": {"name": "r²SCAN, from the stresses under strains of about 1% with the atoms relaxed, at 0 K", "program": "dft", "known_error": "In our tests of r²SCAN on semiconductors and insulators without moments, the bulk modulus was typically 6% from the measured one (167 crystals), and the shear modulus 4%, mostly too high (57)."}, "notes": ["The constants are the independent ones, in Voigt's notation, with x along a and y in the plane of a and b.", "The first three moduli are a polycrystal's, as Hill's means of Reuss's and Voigt's bounds, and they give the sound speeds and the Debye temperature. The hydrostatic bulk modulus is a single crystal's, in the limit of zero pressure. The minimum conductivity is Cahill's estimate of what vibrations alone would carry in the same solid fully disordered, at high temperature, and isn't the crystal's.", "An elastically stable crystal can still have unstable vibrations.", "The values leave out spin–orbit coupling.", "The remaining notes are on the crystal's structure and ground state.", "The gap of an oxide of Zn, Cd, In or tetravalent Sn in r²SCAN is often half the real one."], "structure": {"cell": {"a": 5.071, "b": 5.405, "c": 8.764}, "sites": [["In", "4e", 0, 0, 0.1959], ["Te", "2c", 0, 0.5, 0], ["O", "4g", 0.1925, 0.1966, 0], ["O", "8h", 0.2143, 0.653, 0.1576]], "relaxed_in": "r²SCAN", "starting_structure": "a calculated one from the Alexandria database"}, "values": {"bulk_modulus_GPa": 121, "shear_modulus_GPa": 50.9, "young_modulus_GPa": 134, "poisson_ratio": 0.32, "elastically_stable": true, "elastic_constants_GPa": {"C11": 114, "C12": 76.8, "C13": 107, "C22": 272, "C23": 105, "C33": 237, "C44": 67.3, "C55": 48.3, "C66": 48.8}, "density_g_per_cm3": 6.27, "hydrostatic_bulk_modulus_GPa": 108, "bulk_modulus_bounds_GPa": [108, 133], "shear_modulus_bounds_GPa": [46.7, 55.1], "universal_anisotropy_index": 1.1, "bulk_over_shear_modulus": 2.37, "young_moduli_along_x_y_z_GPa": [61.6, 212, 131], "linear_compressibilities_along_x_y_z_per_TPa": [7.71, 1.47, 0.08], "longitudinal_sound_speed_km_per_s": 5.49, "transverse_sound_speed_km_per_s": 2.85, "mean_sound_speed_km_per_s": 3.19, "debye_temperature_K": 400, "minimum_lattice_thermal_conductivity_W_per_m_K": 1.1}, "ground_state": {"method": "r²SCAN", "program": "dft", "energy_above_hull_meV_per_atom": 40, "magnetic_order": "none"}, "notes_on_the_results": {"notes": ["The remaining notes are on the crystal's structure and ground state.", "The crystal lies 40 meV per atom above another structure of this formula, one from the Materials Project in space group P321."]}, "run_times": {"this_property": ["r²SCAN relaxation in a fixed cell for the elastic constants, 7 runs (18 atoms, 72 k-points): from 8 s (3 steps) to 21 s (5 steps) on 16 vCPUs (AMD EPYC), summing to 1.7 min."]}}